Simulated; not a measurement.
{"formula": "Ba6Mg7F26", "space_group": "Immm", "property": "surface energy and band edges", "of": {"face": "(0 1 1)", "terminations": ["BaF2, with F at 0.17 Å, BaF2 at 0.31 Å and Mg at 1.14 Å beneath it as cut", "F, with Mg at 0.87 Å beneath it as cut"]}, "method": {"name": "r²SCAN on a slab, with HSE06 for the band edges that are marked so", "program": "dft", "known_error": "In our tests on ten faces, ionisation energies were on average 0.4 eV off in HSE06 and 0.8 in r²SCAN, and up to 1.1 and 1.7 too low (MgO), and seven faces' affinities 0.3 and 0.4 eV off on average, and up to 0.9 and 1.2; the surface energy is untested."}, "notes": ["The band edges are the crystal's own, and leave out the face's states in the gap, which either side may hold.", "The cut breaks 23.1 Ba–F (2.68 to 3.17 Å) and 7.1 Mg–F (1.92 to 1.99 Å) bonds per nm², for the two new faces together.", "The slab's two sides differ, so its energy and stress are their means, and any pair of numbers is in the order of the terminations.", "The slab is bare and stoichiometric. A learned potential (PET-OMat) chose its cut and starting positions, from which r²SCAN relaxed it, with its middle held. A reconstruction may have been missed.", "The remaining notes are on the crystal's structure and ground state.", "The gap of a halide in r²SCAN is typically 25 to 35% too narrow, by our tests."], "caution": "Some of these results are doubtful; see the notes after them.", "structure": {"cell": {"a": 5.834, "b": 12.132, "c": 15.038}, "sites": [["Ba", "4i", 0, 0, 0.1468], ["Ba", "8l", 0, 0.2395, 0.351], ["Mg", "2b", 0, 0.5, 0.5], ["Mg", "4f", 0.2532, 0.5, 0], ["Mg", "4g", 0, 0.2323, 0], ["Mg", "4j", 0.5, 0, 0.2789], ["F", "4i", 0, 0, 0.4113], ["F", "4j", 0.5, 0, 0.1303], ["F", "4j", 0.5, 0, 0.4108], ["F", "8l", 0, 0.2193, 0.1274], ["F", "8n", 0.2507, 0.1123, 0], ["F", "8n", 0.2562, 0.3367, 0], ["F", "16o", 0.2322, 0.3865, 0.2421]], "relaxed_in": "r²SCAN", "starting_structure": "a calculated one from the Materials Project", "slab": {"atoms": 117, "thickness_A": 28.3, "surface_cell": {"a": 5.83, "b": 10.09, "gamma": 73.2}}}, "values": {"mean_surface_energy_J_per_m2": 0.77, "ionisation_energy_eV": [7.43, 8.34], "electron_affinity_eV": [-0.64, 0.27], "ionisation_energy_hse06_eV": [8.47, 9.39], "electron_affinity_hse06_eV": [-0.85, 0.07], "filled_surface_states_above_valence_top_eV": 0.57, "mean_tensile_surface_stress_averaged_over_directions_N_per_m": -0.3, "outer_atoms_move_out_from_slab_middle_A": [{"F": {"least": -0.32, "greatest": 0.34}, "Ba": -0.3}, {"F": -0.06}]}, "ground_state": {"method": "r²SCAN", "program": "dft", "energy_above_hull_meV_per_atom": 1, "magnetic_order": "none"}, "notes_on_the_results": {"notes": ["Relaxing forms new Mg–F bonds of 1.83 Å in place of severed ones.", "It moves F atoms by up to 2.8 Å, so the values are of a face that has rearranged, and may no longer end as it was cut.", "The slab's lowest empty level lies 1.0 eV below the crystal's conduction band. It isn't counted as a state of the face, since it is bound by under 0.7 eV, if at all, and so probably spreads into the vacuum.", "The gap is wider than any in our tests, so the band edges may be off by more than in those.", "The surface stress isn't converged with thickness: a thinner slab gives 0.0 N/m.", "Another cut of this face gives 0.69 J/m², as the mean of its two sides."]}, "run_times": {"this_property": ["The learned potential PET-OMat, first guess at the structure, which DFT may not use (39 atoms): 9 s on 4 vCPUs (Intel Xeon).", "The learned potential PET-OMat, screening and relaxations of candidate slabs, 4 runs: from 3.0 min (at most 128 atoms, 1 face) to 8.1 min (at most 128 atoms, 10 faces) on 16 vCPUs, summing to 22 min.", "r²SCAN relaxation in a fixed cell, 3 runs (cell with vacuum): from 31 s (78 atoms, 6 k-points, 5 steps) to 3.0 min (156 atoms, 2 k-points, 5 steps) on 16 vCPUs, summing to 5.2 min.", "r²SCAN relaxation in a fixed cell (78 atoms, 9 k-points, cell with vacuum, 6 steps): 6 s on one H100 GPU.", "r²SCAN single point, 2 runs (156 atoms, 4 k-points, cell with vacuum): 80 to 83 s each on 16 vCPUs (AMD EPYC).", "r²SCAN single point, 5 runs: from 24 s (39 atoms, 32 k-points) to 1.8 min (78 atoms, 8 k-points, cell with vacuum) on 4 vCPUs, summing to 5.0 min.", "r²SCAN relaxation in a fixed cell, 6 runs (cell with vacuum): from 39 s (117 atoms, 6 k-points, 4 steps) to 2.7 min (234 atoms, 2 k-points, 8 steps) on 16 vCPUs (AMD EPYC), summing to 11 min.", "r²SCAN single point, 12 runs (cell with vacuum): from 30 s (78 atoms, 6 k-points) to 2.5 min (234 atoms, 4 k-points) on 16 vCPUs (AMD EPYC), summing to 15 min.", "r²SCAN single point (78 atoms, 3 k-points, cell with vacuum): 43 s on 4 vCPUs (AMD EPYC).", "r²SCAN single point with band energies, 5 runs (cell with vacuum): from 2.0 min (117 atoms, 8 k-points, bands at 18 k-points) to 9.7 min (234 atoms, 4 k-points, bands at 14 k-points) on 16 vCPUs (AMD EPYC), summing to 28 min.", "r²SCAN single point with band energies, 2 runs (39 atoms, bands at 1 k-point): 20 s (16 k-points) and 30 s (24 k-points) on 4 vCPUs (AMD EPYC).", "HSE06 single point with band energies (39 atoms, 16 k-points, bands at 1 k-point): 52 s on 16 vCPUs (Intel Xeon).", "HSE06 single point, 5 runs (cell with vacuum): from 80 s (78 atoms, 3 k-points) to 6.1 min (156 atoms, 2 k-points) on 16 vCPUs (AMD EPYC), summing to 18 min.", "Together these used 28 vCPU-hours and 6 s of an H100.", "These runs were for 5 cuts of its faces together."]}}